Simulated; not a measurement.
{"series": "Ions by the loss of X from Te(NEt2)X, in the gas", "what_changes": "the ligand X", "about": "These values are gathered from the members' own records, and the series may have further members that aren't given here. A pair of members is compared in the methods that have both. The methods disagree on it if two put it in opposite orders, each by more than any stated margin, and it's otherwise too close to tell if one is within that margin. Signs are counted likewise. A percentage is null where the mean size is within the margin. Agreement between methods doesn't show that they're right.", "quantities": [{"quantity": "the threshold at 0 K of dissociative attachment, with the electron on what is lost, in eV", "methods_and_checks": ["A threshold is the least energy that an electron has to bring for the parts at rest, with no barrier or resonance calculated, and a negative one means that the step gives out energy. Single points in PySCF, in a triple-zeta basis with diffuse functions (quadruple zeta for CCSD(T)), on ωB97X-D3(BJ) structures, with a shared spin–orbit shift and, unless the value is vertical, zero-point energy. A member may never have been made. Each ion has the lowest form that any start reached. Other isomers weren't searched for, and may lie lower. Thresholds of attachment aren't checked against measurements."], "members": [{"member": "e⁻ + TeH(NEt2) → Te(NEt2) + H⁻ (X = H)", "ωB97M-V": 1.73, "PBE0-D3(BJ)": 1.81, "r²SCAN-D4": 1.7, "B2GP-PLYP-D3(BJ)": 1.86, "CCSD(T)": 1.78}, {"member": "e⁻ + TeMe(NEt2) → Te(NEt2) + CH3⁻ (X = Me)", "ωB97M-V": 2.01, "PBE0-D3(BJ)": 2.09, "r²SCAN-D4": 1.92, "B2GP-PLYP-D3(BJ)": 2.0, "CCSD(T)": 1.99}, {"member": "e⁻ + TeCl(NEt2) → Te(NEt2) + Cl⁻ (X = Cl)", "ωB97M-V": -0.85, "PBE0-D3(BJ)": -0.77, "r²SCAN-D4": -0.85, "B2GP-PLYP-D3(BJ)": -0.85, "CCSD(T)": -0.81}, {"member": "e⁻ + Te(NH2)(NEt2) → Te(NEt2) + NH2⁻ (X = NH2, amido)", "ωB97M-V": 1.52, "PBE0-D3(BJ)": 1.57, "r²SCAN-D4": 1.44, "B2GP-PLYP-D3(BJ)": 1.46, "CCSD(T)": 1.48}, {"member": "e⁻ + Te(NEt2)(OH) → Te(NEt2) + OH⁻ (X = OH, hydroxo)", "ωB97M-V": 1.0, "PBE0-D3(BJ)": 1.03, "r²SCAN-D4": 0.97, "B2GP-PLYP-D3(BJ)": 0.92, "CCSD(T)": 1.0}], "agreement": {"margin": 0.05, "all methods": {"on_each_member's_sign": {"agree": 5, "disagree": 0}, "on_each_pair's_order": {"agree": 10, "disagree": 0}}, "PBE0-D3(BJ) against ωB97M-V": {"on_each_member's_sign": {"agree": 5, "disagree": 0}, "on_each_pair's_order": {"agree": 10, "disagree": 0}, "mean_difference": 0.064, "mean_absolute_difference_as_percent_of_the_mean_size": 4.5, "mean_absolute_difference_in_changes_between_members_as_percent_of_their_mean_size": 2.0}, "r²SCAN-D4 against ωB97M-V": {"on_each_member's_sign": {"agree": 5, "disagree": 0}, "on_each_pair's_order": {"agree": 10, "disagree": 0}, "mean_difference": -0.046, "mean_absolute_difference_as_percent_of_the_mean_size": 3.2, "mean_absolute_difference_in_changes_between_members_as_percent_of_their_mean_size": 3.6}, "B2GP-PLYP-D3(BJ) against ωB97M-V": {"on_each_member's_sign": {"agree": 5, "disagree": 0}, "on_each_pair's_order": {"agree": 10, "disagree": 0}, "mean_difference": -0.004, "mean_absolute_difference_as_percent_of_the_mean_size": 3.9, "mean_absolute_difference_in_changes_between_members_as_percent_of_their_mean_size": 7.4}, "CCSD(T) against ωB97M-V": {"on_each_member's_sign": {"agree": 5, "disagree": 0}, "on_each_pair's_order": {"agree": 10, "disagree": 0}, "mean_difference": 0.006, "mean_absolute_difference_as_percent_of_the_mean_size": 2.1, "mean_absolute_difference_in_changes_between_members_as_percent_of_their_mean_size": 3.7}}}, {"quantity": "the threshold at 0 K of dissociative ionisation, in eV", "methods_and_checks": ["A threshold is the least energy that an electron has to bring for the parts at rest, with no barrier or resonance calculated, and a negative one means that the step gives out energy. Single points in PySCF, in a triple-zeta basis with diffuse functions (quadruple zeta for CCSD(T)), on ωB97X-D3(BJ) structures, with a shared spin–orbit shift and, unless the value is vertical, zero-point energy. A member may never have been made. Each ion has the lowest form that any start reached. Other isomers weren't searched for, and may lie lower. The check that follows covers only the members that are marked as within it. On 16 measured thresholds of dissociative ionisation (of halomethanes, three hydrides and three carbonyls), ωB97M-V is off by a mean of 0.25 eV (2.1%), which passes the limit of 3% that was set beforehand, as do its trends."], "members": [{"member": "e⁻ + TeH(NEt2) → Te(NEt2)⁺ + H + 2 e⁻ (X = H)", "note": "The triplet of Te(NEt2)⁺ lies too close to its singlet to be sure of its spin. In ωB97M-V, Te(NEt2)⁺ is a mixture of spins (⟨S²⟩ is 0.25, against 0.00 for a pure singlet), and no energy is corrected for that.", "ωB97M-V": 9.82, "PBE0-D3(BJ)": 9.66, "r²SCAN-D4": 9.6, "B2GP-PLYP-D3(BJ)": 9.61, "CCSD(T)": 9.71}, {"member": "e⁻ + TeMe(NEt2) → Te(NEt2)⁺ + CH3 + 2 e⁻ (X = Me)", "note": "The triplet of Te(NEt2)⁺ lies too close to its singlet to be sure of its spin. In ωB97M-V, Te(NEt2)⁺ is a mixture of spins (⟨S²⟩ is 0.25, against 0.00 for a pure singlet), and no energy is corrected for that.", "ωB97M-V": 9.39, "PBE0-D3(BJ)": 9.27, "r²SCAN-D4": 9.01, "B2GP-PLYP-D3(BJ)": 9.2, "CCSD(T)": 9.25}, {"member": "e⁻ + TeCl(NEt2) → Te(NEt2)⁺ + Cl + 2 e⁻ (X = Cl)", "note": "The triplet of Te(NEt2)⁺ lies too close to its singlet to be sure of its spin. In ωB97M-V, Te(NEt2)⁺ is a mixture of spins (⟨S²⟩ is 0.25, against 0.00 for a pure singlet), and no energy is corrected for that.", "ωB97M-V": 10.07, "PBE0-D3(BJ)": 10.01, "r²SCAN-D4": 9.94, "B2GP-PLYP-D3(BJ)": 9.9, "CCSD(T)": 9.92}, {"member": "e⁻ + Te(NH2)(NEt2) → Te(NEt2)⁺ + NH2 + 2 e⁻ (X = NH2, amido)", "note": "The triplet of Te(NEt2)⁺ lies too close to its singlet to be sure of its spin. In ωB97M-V, Te(NEt2)⁺ is a mixture of spins (⟨S²⟩ is 0.25, against 0.00 for a pure singlet), and no energy is corrected for that.", "ωB97M-V": 9.52, "PBE0-D3(BJ)": 9.37, "r²SCAN-D4": 9.19, "B2GP-PLYP-D3(BJ)": 9.35, "CCSD(T)": 9.4}, {"member": "e⁻ + Te(NEt2)(OH) → Te(NEt2)⁺ + OH + 2 e⁻ (X = OH, hydroxo)", "note": "The triplet of Te(NEt2)⁺ lies too close to its singlet to be sure of its spin. In ωB97M-V, Te(NEt2)⁺ is a mixture of spins (⟨S²⟩ is 0.25, against 0.00 for a pure singlet), and no energy is corrected for that.", "ωB97M-V": 10.04, "PBE0-D3(BJ)": 9.87, "r²SCAN-D4": 9.81, "B2GP-PLYP-D3(BJ)": 9.9, "CCSD(T)": 9.98}], "agreement": {"margin": 0.05, "all methods": {"on_each_member's_sign": {"agree": 5, "disagree": 0}, "on_each_pair's_order": {"agree": 9, "disagree": 1}}, "PBE0-D3(BJ) against ωB97M-V": {"on_each_member's_sign": {"agree": 5, "disagree": 0}, "on_each_pair's_order": {"agree": 9, "disagree": 0, "too_close_to_tell": 1}, "mean_difference": -0.132, "mean_absolute_difference_as_percent_of_the_mean_size": 1.4, "mean_absolute_difference_in_changes_between_members_as_percent_of_their_mean_size": 13.8}, "r²SCAN-D4 against ωB97M-V": {"on_each_member's_sign": {"agree": 5, "disagree": 0}, "on_each_pair's_order": {"agree": 9, "disagree": 0, "too_close_to_tell": 1}, "mean_difference": -0.258, "mean_absolute_difference_as_percent_of_the_mean_size": 2.6, "mean_absolute_difference_in_changes_between_members_as_percent_of_their_mean_size": 32.4}, "B2GP-PLYP-D3(BJ) against ωB97M-V": {"on_each_member's_sign": {"agree": 5, "disagree": 0}, "on_each_pair's_order": {"agree": 9, "disagree": 0, "too_close_to_tell": 1}, "mean_difference": -0.176, "mean_absolute_difference_as_percent_of_the_mean_size": 1.8, "mean_absolute_difference_in_changes_between_members_as_percent_of_their_mean_size": 8.5}, "CCSD(T) against ωB97M-V": {"on_each_member's_sign": {"agree": 5, "disagree": 0}, "on_each_pair's_order": {"agree": 9, "disagree": 0, "too_close_to_tell": 1}, "mean_difference": -0.116, "mean_absolute_difference_as_percent_of_the_mean_size": 1.2, "mean_absolute_difference_in_changes_between_members_as_percent_of_their_mean_size": 11.2}}}, {"quantity": "the threshold at 0 K of dissociative attachment, with the electron on what remains, in eV", "methods_and_checks": ["A threshold is the least energy that an electron has to bring for the parts at rest, with no barrier or resonance calculated, and a negative one means that the step gives out energy. Single points in PySCF, in a triple-zeta basis with diffuse functions (quadruple zeta for CCSD(T)), on ωB97X-D3(BJ) structures, with a shared spin–orbit shift and, unless the value is vertical, zero-point energy. A member may never have been made. Each ion has the lowest form that any start reached. Other isomers weren't searched for, and may lie lower. Thresholds of attachment aren't checked against measurements."], "members": [{"member": "e⁻ + TeH(NEt2) → Te(NEt2)⁻ + H (X = H)", "ωB97M-V": 0.83, "PBE0-D3(BJ)": 0.82, "r²SCAN-D4": 0.81, "B2GP-PLYP-D3(BJ)": 0.79, "CCSD(T)": 0.8}, {"member": "e⁻ + TeMe(NEt2) → Te(NEt2)⁻ + CH3 (X = Me)", "ωB97M-V": 0.41, "PBE0-D3(BJ)": 0.43, "r²SCAN-D4": 0.23, "B2GP-PLYP-D3(BJ)": 0.38, "CCSD(T)": 0.34}, {"member": "e⁻ + TeCl(NEt2) → Te(NEt2)⁻ + Cl (X = Cl)", "ωB97M-V": 1.08, "PBE0-D3(BJ)": 1.17, "r²SCAN-D4": 1.16, "B2GP-PLYP-D3(BJ)": 1.08, "CCSD(T)": 1.01}, {"member": "e⁻ + Te(NH2)(NEt2) → Te(NEt2)⁻ + NH2 (X = NH2, amido)", "ωB97M-V": 0.53, "PBE0-D3(BJ)": 0.53, "r²SCAN-D4": 0.4, "B2GP-PLYP-D3(BJ)": 0.53, "CCSD(T)": 0.49}, {"member": "e⁻ + Te(NEt2)(OH) → Te(NEt2)⁻ + OH (X = OH, hydroxo)", "ωB97M-V": 1.05, "PBE0-D3(BJ)": 1.03, "r²SCAN-D4": 1.02, "B2GP-PLYP-D3(BJ)": 1.08, "CCSD(T)": 1.07}], "agreement": {"margin": 0.05, "all methods": {"on_each_member's_sign": {"agree": 5, "disagree": 0}, "on_each_pair's_order": {"agree": 9, "disagree": 1}}, "PBE0-D3(BJ) against ωB97M-V": {"on_each_member's_sign": {"agree": 5, "disagree": 0}, "on_each_pair's_order": {"agree": 9, "disagree": 0, "too_close_to_tell": 1}, "mean_difference": 0.016, "mean_absolute_difference_as_percent_of_the_mean_size": 3.6, "mean_absolute_difference_in_changes_between_members_as_percent_of_their_mean_size": 13.4}, "r²SCAN-D4 against ωB97M-V": {"on_each_member's_sign": {"agree": 5, "disagree": 0}, "on_each_pair's_order": {"agree": 9, "disagree": 0, "too_close_to_tell": 1}, "mean_difference": -0.056, "mean_absolute_difference_as_percent_of_the_mean_size": 11.3, "mean_absolute_difference_in_changes_between_members_as_percent_of_their_mean_size": 33.9}, "B2GP-PLYP-D3(BJ) against ωB97M-V": {"on_each_member's_sign": {"agree": 5, "disagree": 0}, "on_each_pair's_order": {"agree": 9, "disagree": 0, "too_close_to_tell": 1}, "mean_difference": -0.008, "mean_absolute_difference_as_percent_of_the_mean_size": 2.6, "mean_absolute_difference_in_changes_between_members_as_percent_of_their_mean_size": 9.1}, "CCSD(T) against ωB97M-V": {"on_each_member's_sign": {"agree": 5, "disagree": 0}, "on_each_pair's_order": {"agree": 9, "disagree": 0, "too_close_to_tell": 1}, "mean_difference": -0.038, "mean_absolute_difference_as_percent_of_the_mean_size": 5.9, "mean_absolute_difference_in_changes_between_members_as_percent_of_their_mean_size": 11.8}}}]}